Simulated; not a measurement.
{"formula": "CaPH", "space_group": "P2_1/m", "property": "band gap", "method": {"name": "HSE06, without phonons or spin–orbit coupling, but for the values that name the coupling", "program": "dft", "known_error": "In our tests on 150 semiconductors to which it gave 1 to 4 eV, HSE06 missed the measured gap by 0.3 eV on average, and was up to about 1 eV too narrow in ionic ones."}, "notes": ["HSE06's band edges were sought on its k-mesh, at points where the ground state's bands lie at or near their edges, and where its own levels pointed to a narrower gap. So a place that symmetry doesn't fix is usually taken from those bands, and is only rough.", "Coordinates of k are in the reciprocal axes of the conventional cell."], "structure": {"cell": {"a": 4.056, "b": 4.418, "c": 5.989, "beta": 97.14}, "sites": [["Ca", "2e", 0.2473, 0.25, 0.2484], ["P", "2e", 0.263, 0.25, 0.7575], ["H", "2e", 0.9574, 0.25, 0.6074]], "relaxed_in": "r²SCAN", "starting_structure": "a calculated one from the Alexandria database"}, "values": {"band_gap_eV": 1.28, "gap_type": "indirect", "valence_top_at": "Γ", "conduction_bottom_at": "near k = (0.49, 0.44, −0.01)", "least_direct_gap_eV": 1.47, "least_direct_gap_at": "Γ", "band_gap_with_spin_orbit_eV": 1.26}, "ground_state": {"method": "r²SCAN", "program": "dft", "energy_above_hull_meV_per_atom": 0, "band_gap_eV": 0.84, "magnetic_order": "none"}, "notes_on_the_results": {"notes": ["The gap with spin–orbit coupling is HSE06's, less the 0.02 eV that the coupling takes from the gap in r²SCAN on this structure."]}, "run_times": {"this_property": ["HSE06 single point with band energies (6 atoms, 126 k-points, bands at 3 k-points): 5 s on 16 vCPUs (AMD EPYC).", "r²SCAN+SOC single point with band energies (6 atoms, 126 k-points, with a search for the band edges over many further k-points): 9 s on 16 vCPUs (Intel Xeon).", "Together these used 3.7 vCPU-minutes.", "Of these, the runs added for a study of the band edges with spin–orbit coupling (methods run: r²SCAN+SOC) used 2.4 vCPU-minutes.", "A calculation may also rest on runs that weren't added for it."]}}